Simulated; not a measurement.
{"formula": "Ba2FeSbO6", "space_group": "Fm-3m", "property": "refractive index and optical absorption", "method": {"name": "r²SCAN+U by independent particles, moved to HSE06's gap, without excitons, local fields, phonons or spin–orbit coupling", "program": "dft", "known_error": "We have no test on magnets, and in our tests on 54 other crystals with direct gaps over 1.2 eV, it missed the refractive index measured below the gap by 3% on average."}, "notes": ["In a magnet one shift for all transitions is crude, and those within an ion's own shell, which colour many such crystals, are missing. Its magnetic order, with its orbitals, has less symmetry than the given structure, and so adds to any difference between polarisations. Domains, or warmth, would average that part out. If p, d or f levels of Sb form a band edge, spin–orbit coupling mixes them, which can brighten a weak or forbidden transition, though not one that parity forbids, and can shrink the spread between polarisations.", "The onsets share the error of HSE06's gap. In our tests on 44 magnetic insulators of 3d metals, HSE06 missed the measured gap, mostly an edge of absorption, by 0.7 eV on average, and was usually too wide.", "The remaining notes are on the crystal's structure and ground state.", "In our tests on oxides, the gap in r²SCAN with a U missed measured ones by 0.5 eV on average, and was about as often too wide as too narrow.", "r²SCAN+U can choose the wrong magnetic order, or give one to a crystal that really has none."], "caution": "Some of these results are doubtful; see the notes after them.", "values": {"refractive_index_at_long_wavelengths": 2.11, "electronic_permittivity": 4.46, "refractive_index_at_589_nm": 2.19, "abbe_number": 18, "onset_of_direct_absorption_at_1_per_μm_eV": 3.59, "onset_above_band_gap_eV": 0.24, "onset_of_direct_absorption_at_10_per_μm_eV": 3.77, "direct_absorption_at_589_nm_per_μm": 0, "efficiency_of_an_ideal_solar_cell_0.5_μm_thick_by_direct_absorption_percent": 1.0}, "structure": {"cell": {"a": 8.111}, "sites": [["Ba", "8c", 0.25, 0.25, 0.25], ["Fe", "4a", 0, 0, 0], ["Sb", "4b", 0.5, 0.5, 0.5], ["O", "24e", 0.253, 0, 0]], "relaxed_in": "r²SCAN+U (U = 2.5 eV on Fe)", "starting_structure": "a calculated one from the Alexandria database"}, "ground_state": {"method": "r²SCAN+U", "program": "dft", "energy_above_hull_meV_per_atom": 0, "magnetic_order": "antiferromagnetic"}, "notes_on_the_results": {"notes": ["Every transition is moved up by 0.95 eV, which makes the least direct gap 3.40 eV, as in HSE06. The band gap in HSE06 is 3.35 eV, and without phonons nothing is absorbed between the two.", "The transition across r²SCAN+U's least direct gap is forbidden or nearly so: its Kane energy 2|p|²/m is under 0.01 eV. The first transition at that point whose mean Kane energy is 1 eV or more lies 0.97 eV higher.", "Some polarisation reaches 1 per μm at 3.54 eV, and at 3.69 eV all of them do, a spread of 0.15 eV.", "Up to 10 eV, the mean ε₂, smoothed, has peaks of 4.7 at 4.7 eV, 2.5 at 6.6 eV and 5.0 at 9.4 eV.", "The order of its spins splits polarisations that the given structure makes alike, so the spread of the onsets is unsure, and the birefringence may owe something to that order."]}, "run_times": {"this_property": ["HSE06 single point with band energies (20 atoms, 32 k-points, bands at 2 k-points, spin-polarised): 44 s on 16 vCPUs (AMD EPYC).", "r²SCAN+U single point with independent-particle optics, 2 runs (20 atoms, 150 k-points, spin-polarised): 22 s (1 k-point for the optics, 59 empty bands) and 7.2 min (89 empty bands) on 16 vCPUs (AMD EPYC).", "Together these used 2.2 vCPU-hours."]}}